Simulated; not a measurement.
{"material": "amorphous Ti₆₀Si₄₀", "nominal_atomic_percent": {"Si": 40, "Ti": 60}, "how_its_cells_were_made": "The learned potential PET-MAD-S 1.6 cooled 6 melts of about 100 atoms (starting temperature 2100 to 2300 K) at 23 to 26 K/ps, with its pressure corrected to DFT's, to 45% of their starting temperature, and then to 300 K in a few ps. VASP, in r²SCAN at one k-point, without spin, then relaxed each glass's atoms and volume at 0 K. So fast a quench leaves more disorder than a real glass has, and the composition may really crystallise or unmix.", "cell": "Number 2 of 6. One cell's values scatter about the glass's.", "atoms_in_the_cell": {"Si": 40, "Ti": 60}, "structure": {"method": "A learned potential's quench, relaxed in r²SCAN by VASP.", "cubic_cell_side_angstrom": 11.595, "positions_angstrom": {"Si": [[2.17, 6.25, 10.87], [11.44, 0.48, 7.89], [0.88, 1.69, 3.05], [10.07, 8.95, 9.73], [4.81, 10.09, 2.21], [2.25, 4.07, 0.8], [9.01, 4.76, 1.13], [0.76, 8.7, 2.32], [9.17, 8.61, 0.38], [3.18, 10.97, 5.33], [9.03, 3.37, 6.17], [6.93, 8.67, 3.71], [7.72, 8.93, 6.61], [1.9, 3.67, 8.29], [0.11, 10.79, 1.18], [7.48, 11.34, 7.13], [7.19, 0.05, 10.96], [11.13, 1.43, 10.09], [4.91, 9.14, 8.43], [5.61, 4.69, 8.72], [4.32, 5.63, 0.41], [6.86, 7.76, 11.45], [3.36, 7.98, 0.27], [6.74, 4.62, 2.03], [1.48, 6.52, 6.33], [6.24, 0.39, 3.13], [6.79, 2.04, 7.75], [4.4, 5.05, 2.7], [7.23, 6.66, 9.28], [8.03, 1.97, 4.31], [4.9, 7.87, 4.85], [10.48, 1.82, 0.78], [4.03, 1.81, 10.45], [10.36, 5.07, 8.9], [0.59, 5.39, 3.99], [0.02, 5.79, 0.31], [3.13, 11.21, 10.5], [3.85, 3.23, 5.38], [10.45, 10.15, 4.91], [8.09, 5.7, 6.08]], "Ti": [[11.01, 2.94, 7.8], [7.95, 6.97, 2.06], [9.81, 10.07, 7.46], [4.72, 6.98, 9.83], [0.3, 8.27, 11.44], [1.89, 1.42, 9.11], [9.66, 11.14, 11.36], [1.87, 1.44, 0.52], [1.79, 1.45, 5.98], [6.44, 2.51, 10.25], [2.01, 6.48, 2.06], [3.53, 0.74, 3.18], [5.08, 0.51, 0.76], [3.32, 5.99, 4.67], [8.11, 4.32, 8.35], [6.31, 3.88, 6.08], [5.52, 9.97, 6.02], [9.28, 3.23, 10.59], [4.72, 3.15, 0.98], [1.04, 5.97, 8.71], [1.53, 4.06, 5.94], [0.55, 3.78, 10.47], [3.52, 4.19, 10.11], [6.03, 7.04, 7.05], [10.09, 0.6, 3.03], [2.42, 3.57, 3.25], [7.31, 10.12, 1.48], [2.94, 8.97, 3.73], [8.69, 4.55, 3.75], [10.57, 6.68, 2.39], [0.37, 8.05, 4.71], [2.53, 8.68, 9.58], [0.99, 10.91, 3.65], [0.59, 10.63, 10.02], [5.39, 1.05, 5.66], [8.77, 0.91, 8.97], [9.21, 7.27, 7.86], [5.13, 9.65, 11.08], [9.36, 6.46, 10.73], [0.25, 8.25, 7.86], [0.93, 10.35, 6.45], [10.99, 3.09, 4.59], [7.82, 2.16, 1.44], [6.78, 5.07, 11.16], [6.38, 6.01, 4.2], [3.64, 5.4, 7.33], [4.2, 2.5, 7.86], [11.43, 3.84, 1.86], [9.87, 0.84, 5.95], [9.11, 7.67, 4.81], [2.56, 10.15, 1.08], [9.86, 9.38, 2.62], [5.14, 7.55, 1.98], [3.18, 10.95, 7.85], [5.64, 2.88, 3.5], [3.11, 8.4, 6.66], [7.43, 9.38, 9.3], [10.66, 5.51, 6.22], [7.99, 10.79, 4.63], [5.5, 0.12, 8.99]]}}, "density": {"method": "The volume that VASP's r²SCAN gave after the learned potential's quench.", "known_error": "Against 31 measured amorphous metals it was 3% high on average, and its root-mean-square error in a change was 9%.", "g_per_cm3": 4.26}, "resistivity": {"method": "Calculated by the Kubo–Greenwood formula, in r²SCAN without spin, by our plane-wave PAW DFT code, at 500 eV on a shifted 3×3×3 mesh. The formula's delta function is broadened to a half-width of 0.1 eV at 1/e of its height. The conductivity is averaged over the axes. The structure is VASP's relaxed one, with no thermal motion, so the temperature enters only by the Fermi function. Spin–orbit coupling, localisation beyond the cell, and a real sample's impurities, voids and surfaces are left out.", "known_error": "It narrowly missed our bar on 93 measured amorphous metals with under 40% of Mn, Fe and Co. It was about 10% low on average, and the root-mean-square error of the logarithm was 26% (32% among films), against 53% for one constant. By a split made afterwards, the 71 that are based on transition metals give 21% against 28%, with 83% of clearly different pairs in the right order, where our bar is 85%. All ten that measure over 300 µΩ cm came out at 0.4 to 0.7 of that. Only one of the 93 held nitrogen, and none was a boride or phosphide of an early transition metal.", "at_300_k_microohm_cm": 219.0, "at_other_broadenings_microohm_cm": {"0.05 eV": 231.0, "0.2 eV": 217.0, "0.4 eV": 205.0}, "notes_on_the_results": {"cautions": ["The ten checked alloys that were calculated at over 200 µΩ cm came out at 0.5 to 1.4 of their measured values, and mostly too low."]}}, "density_of_states": {"method": "Our sums over the same levels, in r²SCAN without spin, by our plane-wave PAW DFT code, each broadened by exp(−x²/s²) with s = 0.15 eV, and counting both spins.", "known_error": "It wasn't checked against measurements. A measured Sommerfeld coefficient is larger than the bare one, by the electrons' coupling to vibrations and spins.", "at_the_fermi_level_per_ev_and_atom": 0.7}, "run_times": ["r²SCAN ground state and Kubo–Greenwood sums in our DFT code (100 atoms): 165 s on 16 vCPUs (AMD EPYC)."]}